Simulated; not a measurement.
{"formula": "Ti2Mn2Ir2GaGe", "space_group": "P-4m2", "property": "plasma frequency and Fermi velocity", "method": {"name": "r²SCAN", "program": "The DFT code and BoltzTraP2 26.3.1", "known_error": "In our tests on 28 metals, its plasma frequencies missed the measured ones by 13% in the median and were mostly too high, most of all in the magnets Fe and FeSn, at 1.7 and 2.6 times the measured."}, "notes": ["BoltzTraP2 interpolated the bands from 288 irreducible k-points. The sums over the Fermi surface are at 300 K, without spin–orbit coupling. The plasma frequency is Drude's, unscreened. All electrons are taken to have one mean free path λ, which isn't calculated. Correlations that make electrons heavier are left out.", "These are the figures of the magnetic order that is given, and can change much with that order.", "The remaining notes are on the crystal's structure and ground state.", "r²SCAN can give a metal moments that are too large, or that the real one lacks, and can choose the wrong order."], "values": {"plasma_frequency_eV": 2.39, "rms_fermi_velocity_1e5_m_per_s": 2.09, "resistivity_times_mean_free_path_1e-16_ohm_m2": 19.9, "lowest_plasma_frequency_eV": 2.14, "highest_plasma_frequency_eV": 2.5, "resistivity_times_mean_free_path_along_best_axis_1e-16_ohm_m2": 18.4, "resistivity_times_mean_free_path_along_worst_axis_1e-16_ohm_m2": 23.8}, "structure": {"cell": {"a": 4.163, "c": 6.631}, "sites": [["Ti", "1a", 0, 0, 0], ["Ti", "1c", 0.5, 0.5, 0.5], ["Mn", "2g", 0, 0.5, 0.251], ["Ir", "2g", 0, 0.5, 0.7487], ["Ga", "1b", 0.5, 0.5, 0], ["Ge", "1d", 0, 0, 0.5]], "relaxed_in": "r²SCAN", "starting_structure": "a calculated one from the Open Quantum Materials Database"}, "ground_state": {"method": "r²SCAN", "program": "dft", "energy_above_hull_meV_per_atom": 120, "magnetic_order": "antiferromagnetic"}, "notes_on_the_results": {"notes": ["The plasma frequency is 2.50 eV in the ab plane and 2.14 along c, with a root mean square of 2.39. On their own k-mesh, these sums have 0.72 states per eV and atom at the Fermi level.", "The resistivity times λ is 18.4 × 10⁻¹⁶ Ω m² in the ab plane and 23.8 along c, with a harmonic mean of 19.9."]}, "run_times": {"this_property": ["r²SCAN single point with band energies, 3 runs (8 atoms, 720 k-points, spin-polarised): from 25 s (bands at 123 k-points) to 38 s (bands at 320 k-points) on 16 vCPUs (AMD EPYC), summing to 96 s.", "BoltzTraP2, band interpolation and Boltzmann transport, 2 runs (8 atoms, 10 bands): 4 s (123 irreducible k-points) and 5 s (288 irreducible k-points) on 4 vCPUs (AMD EPYC).", "Together these used 26 vCPU-minutes."]}}